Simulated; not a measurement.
{"title": "an adsorbed NiBr taking Br from the terrace, and leaving as NiBr₂, on NiAl(110) with 1 Br on the cell's terrace", "sort": "a metal adatom's uptake of a ligand, and its desorption", "process": "chemical etching, by neutral molecules or atoms in a vacuum, with no ions, light or solvent", "equation": "*NiBr + *Br → NiBr₂(g)", "notation": "A star marks an atom or group that is bound to the metal, and (g) one molecule in the gas. The adatom is written with every ligand that touches it, whether or not that also touches the terrace.", "surface": "NiAl(110), with one Ni adatom as *NiBr, and 1 further Br on the terrace in each cell (1.1 per nm²). A learned potential relaxed 240 arrangements, and DFT 3 of the lowest that have just those ligands on the adatom, a further Br near it and a whole terrace. The lowest that kept those ligands and the terrace in DFT is used, and another form may be lower.", "series": [{"series": "A metal's adatom takes a ligand from the terrace and desorbs (the element that it takes: Br; the atoms of that element that it already has: 1; its other ligands, which are O atoms: 0; the atoms of that element on the cell's terrace: 1)", "what_changes": "the metal and its face", "here": "Ni on NiAl(110)"}, {"series": "A metal's adatom takes a ligand from the terrace and desorbs (the metal and its face: Ni on NiAl(110); the atoms of that element that it already has: 1; its other ligands, which are O atoms: 0; the atoms of that element on the cell's terrace: 1)", "what_changes": "the element that it takes", "here": "Br"}, {"series": "A metal's adatom takes a ligand from the terrace and desorbs (the metal and its face: Ni on NiAl(110); the element that it takes: Br; its other ligands, which are O atoms: 0; the atoms of that element on the cell's terrace: 1)", "what_changes": "the atoms of that element that it already has", "here": 1}, {"series": "A metal's adatom takes a ligand from the terrace and desorbs (the metal and its face: Ni on NiAl(110); the element that it takes: Br; the atoms of that element that it already has: 1; its other ligands, which are O atoms: 0)", "what_changes": "the atoms of that element on the cell's terrace", "here": 1}], "method": {"slab": "The slab was cut from the bulk crystal, with 4 atomic layers. The lowest 2 are held at the bulk's places. For this record DFT relaxed all but the 32 held atoms of the slab's 67 (Al₃₂Ni₃₃Br₂), in a periodic cell of 11.43 by 9.90 Å at 125° (0.92 nm²) that is 22.5 Å high.", "dft": "Plane-wave PAW DFT, with a cutoff of 510 eV (around which the plane waves fade out), a 3×3 mesh of k-points centred on Γ, Gaussian smearing of 0.2 eV and a dipole correction. Each gas is one molecule in a box, at the same cutoff. Structures were converged on r²SCAN+rVV10's own forces, to 0.03 eV/Å unless a doubt says otherwise, by our optimiser, in which a learned potential only chooses the next point. Each energy is then a single point with a search for lower electronic states, magnetic ones included. The values in rev-vdW-DF2 and RPBE are such single points on r²SCAN+rVV10's structures, and not those methods' own minima or saddles. RPBE has no dispersion term, so can put a state that dispersion binds, as it does a large adsorbed molecule, far too high.", "search": "Paths were searched with the potential PET-MAD (PET-MAD-S 1.6, learned from r²SCAN without spin), with D3(BJ) added. From 2 choices of reacting atoms it relaxed 95 poses with the bonds half made, tried to climb from 3 of them to saddles, and drove the bonds from 10 other starts, and found 10 paths, repeats included. The choices were of these sorts: with Br pulled along the terrace; with Br pulled off the terrace. 4 of the lowest paths were then tried in DFT. The record gives the lowest, preferring those without side reactions. Each saddle has a negative curvature in DFT, and was followed down on both sides. A lower path, or another reaction altogether, may exist. Beside those counts, a second search from 23 new starts, with another learned potential, offered DFT one further path. Lastly, a learned potential tried 247 hops, turns and uptakes, in search of a lower route, with any minima that the terrace's symmetry or an exchange of like atoms relates taken as one. That gave none that DFT confirmed as clearly lower.", "zero_point_terms": "They are harmonic, from the vibrations of 9 atoms at and around the reacting bonds, with all the others held.", "warnings": "The optimiser's points go through the program's interface for dynamics, which can warn of a trajectory's energy whenever the search jumps to an unrelated structure. A real change of electronic state at a given structure shows against its single point, and is then listed as a doubt."}, "known_errors": ["This sort of step hasn't been checked against measurements. In a related check of 14 measured bonds of H, O, Cl and I atoms to metals, r²SCAN+rVV10 overbound by a mean 12% (28% in the four with a halogen), where RPBE erred by 5%.", "In 25 such steps whose site and path were searched again, from other seeds and harder, the barrier moved by a mean 0.09 eV (16%). It fell by 0.1 to 0.2 eV in four, and rose by 0.1 to 0.5 eV in six. ", "Energies are electronic ones, extrapolated to no smearing, with no zero-point, thermal or entropy terms and no spin–orbit coupling. They hold for this slab and coverage, and the slab's size wasn't varied for this case.", "The adatom stands for one that a step edge, an ion or earlier etching has supplied, and the cost of making it isn't included. Real metals often etch through a thicker reacted layer, or as dimers and trimers, which weren't calculated."], "doubts": ["The leaving molecule has an open shell, for which semilocal DFT without spin–orbit coupling is less sure. That bears only on the energies to the gas."], "reacting_bonds": {"mechanism_searched": "The adatom binds one more Br, which may also stay bound to the terrace. The path ends at the adsorbed NiBr₂, if that has a minimum, and the desorption is then given only as an energy.", "bonds_to_form": ["Ni65–Br67"], "bonds_free_to_break_or_stay": ["Al58–Br67", "Ni50–Br67", "Ni52–Br67"]}, "outcome": "One saddle was found on the path. The step's largest rise is from the surface before the step to the products apart. At the path's end the new ligand is on 1 terrace atom.", "values": [{"quantity": "barrier", "definition": "The energy of the saddle less that of the surface before the step.", "eV": {"r²SCAN+rVV10": 0.23, "rev-vdW-DF2": 0.14, "RPBE": 0.07}, "agreement": "The slab's 2 methods with dispersion span 0.09 eV, or 39% of r²SCAN+rVV10's value.", "zero_point_term_to_add_eV": {"r²SCAN+rVV10": -0.01}}, {"quantity": "reverse barrier", "definition": "The energy of the saddle less that of the path's end.", "eV": {"r²SCAN+rVV10": 0.12, "rev-vdW-DF2": 0.14, "RPBE": 0.16}, "agreement": "The slab's 2 methods with dispersion span 0.02 eV, or 17% of r²SCAN+rVV10's value.", "zero_point_term_to_add_eV": {"r²SCAN+rVV10": 0.0}}, {"quantity": "largest rise", "definition": "Each method's own largest rise from one state to a later one, between the reactants and the products, among the states that it calculated. In r²SCAN+rVV10 it's from the surface before the step to the products apart.", "eV": {"r²SCAN+rVV10": 2.76, "rev-vdW-DF2": 2.99, "RPBE": 1.78}, "agreement": "The slab's 2 methods with dispersion span 0.23 eV, or 8% of r²SCAN+rVV10's value.", "zero_point_term_to_add_eV": {"r²SCAN+rVV10": -0.02}}, {"quantity": "reaction energy", "definition": "The energy of the products apart less that of the surface before the step. It's negative where the step releases energy. The surface after was relaxed from this path's end, and may not be in its lowest form.", "eV": {"r²SCAN+rVV10": 2.76, "rev-vdW-DF2": 2.99, "RPBE": 1.69}, "agreement": "The slab's 2 methods with dispersion agree on the sign, and span 0.23 eV, or 8% of r²SCAN+rVV10's value. RPBE, without dispersion, has the same sign as r²SCAN+rVV10.", "zero_point_term_to_add_eV": {"r²SCAN+rVV10": -0.02}}, {"quantity": "reaction energy before anything leaves", "definition": "The energy of the path's end less that of the surface before the step. The path's end may not be the adsorbed product's lowest form.", "eV": {"r²SCAN+rVV10": 0.1, "rev-vdW-DF2": -0.01, "RPBE": -0.09}, "agreement": "The slab's 2 methods with dispersion lie on both sides of zero, and span 0.11 eV. RPBE, without dispersion, has the opposite sign to r²SCAN+rVV10.", "zero_point_term_to_add_eV": {"r²SCAN+rVV10": -0.01}}, {"quantity": "desorption energy of what leaves", "definition": "The energy of the products apart less that of the path's end. It includes the surface's relaxation afterwards, and no barrier to it was searched for. The path's end may not be the adsorbed product's lowest form.", "eV": {"r²SCAN+rVV10": 2.66, "rev-vdW-DF2": 2.99, "RPBE": 1.78}, "agreement": "The slab's 2 methods with dispersion agree on the sign, and span 0.33 eV, or 12% of r²SCAN+rVV10's value. RPBE, without dispersion, has the same sign as r²SCAN+rVV10.", "zero_point_term_to_add_eV": {"r²SCAN+rVV10": -0.02}}, {"quantity": "reaction energy to the lowest adsorbed product found", "definition": "The energy of the lowest adsorbed product of a separate search, to which no path was calculated, less that of the surface before the step. In it the adatom is on 4 terrace atoms, and has Br at 2.28 Å (on 1 terrace atom) and Br at 2.28 Å (on 1 terrace atom).", "eV": {"r²SCAN+rVV10": -0.16, "rev-vdW-DF2": -0.15, "RPBE": -0.19}, "agreement": "The slab's 2 methods with dispersion agree on the sign, and span 0.01 eV, or 6% of r²SCAN+rVV10's value. RPBE, without dispersion, has the same sign as r²SCAN+rVV10."}, {"quantity": "desorption energy from the lowest adsorbed product found", "definition": "The energy of the products apart less that of this adsorbed product. No barrier to it was searched for.", "eV": {"r²SCAN+rVV10": 2.91, "rev-vdW-DF2": 3.13, "RPBE": 1.88}, "agreement": "The slab's 2 methods with dispersion agree on the sign, and span 0.22 eV, or 8% of r²SCAN+rVV10's value. RPBE, without dispersion, has the same sign as r²SCAN+rVV10."}], "rate_constants": {"about": "log₁₀ of rates in s⁻¹ over one saddle at one site, by harmonic transition-state theory. Each takes its method's energies, and r²SCAN+rVV10's quantum vibrations of the atoms that the zero-point terms cover, with those under 50 cm⁻¹ raised to that. The spread is that of the methods with dispersion. It isn't the whole error, since tunnelling, other paths, anharmonic motion and the other atoms' entropy are left out. None is given where a barrier is too low for the theory, or from a molecule that the method binds by under 3kT. They haven't been checked against measurements, and aren't rates of growth or etching.", "tables": [{"of": "From the surface before the step over the saddle. The products lie above this saddle, so the whole step can be far slower.", "rates": [{"celsius": 25, "log10_per_second": {"r²SCAN+rVV10": 8.8, "rev-vdW-DF2": 10.3, "RPBE": 11.4}, "spread_in_decades": 1.5}, {"celsius": 250, "log10_per_second": {"r²SCAN+rVV10": 10.4, "rev-vdW-DF2": 11.3, "RPBE": 11.9}, "spread_in_decades": 0.9}, {"celsius": 600, "log10_per_second": {"r²SCAN+rVV10": 11.3, "rev-vdW-DF2": 11.8, "RPBE": 12.2}, "spread_in_decades": 0.5}]}, {"of": "Backwards from the path's end over the saddle.", "rates": [{"celsius": 25, "log10_per_second": {"r²SCAN+rVV10": 10.3, "rev-vdW-DF2": 10.0, "RPBE": 9.6}, "spread_in_decades": 0.3}, {"celsius": 250, "log10_per_second": {"r²SCAN+rVV10": 11.2, "rev-vdW-DF2": 11.0, "RPBE": 10.8}, "spread_in_decades": 0.2}, {"celsius": 600, "log10_per_second": {"r²SCAN+rVV10": 11.7, "rev-vdW-DF2": 11.6, "RPBE": 11.5}, "spread_in_decades": 0.1}]}]}, "states": {"about": "All of these are r²SCAN+rVV10's, unless a key names another method. An atom's number is its place in the cell, and a bonded neighbour is any atom within about 1.3 times the sum of the covalent radii, which at a saddle can be a mere contact. Energies count from the surface before the step, with any arriving gas far away. An imaginary wavenumber is from DFT's curvature along a direction that the optimiser's model gave, so its size is a lower limit. Atoms' moments are Hirshfeld's. Where a molecule has no bound empty level, its LUMO is a state of its box. A d band's centre is taken from 10 eV below the Fermi level to 5 eV above. The dipole is the whole cell's, and is positive where its positive end is on top.", "in_order": [{"state": "the surface before the step", "is": "a minimum", "energy_eV": 0.0, "lengths_Å": {"Ni65–Br67": 4.58, "Al58–Br67": 2.52, "Ni50–Br67": 2.55, "Ni52–Br67": 2.54}, "bonded_neighbours_Å": {"Ni50": "Al48 2.38, Al42 2.42, Al61 2.47, Al63 2.49, Al64 2.53, Al58 2.58, Br67 2.55, Ni35 2.78", "Ni52": "Al44 2.38, Al42 2.41, Al57 2.49, Al60 2.52, Al63 2.52, Al58 2.57, Br67 2.54, Ni36 2.73", "Al58": "Ni51 2.36, Ni53 2.43, Ni37 2.51, Ni35 2.52, Ni52 2.57, Ni50 2.58, Br67 2.52, Al60 2.86, Al43 2.88, Al64 2.93, Al42 2.97", "Ni65": "Br66 2.28, Ni51 2.31, Ni49 2.32, Al64 2.42, Al57 2.43", "Br67": "Al58 2.52, Ni52 2.54, Ni50 2.55"}, "bader_charges_e": {"Ni50": -1.51, "Ni52": -1.5, "Al58": 1.79, "Ni65": -0.52, "Br67": -0.61}, "work_function_eV": 4.92, "d_band_centres_from_the_fermi_level_eV": {"Ni50": -1.87, "Ni52": -1.87, "Ni65": -1.18}, "dipole_e_Å": 0.06}, {"state": "the path's start", "is": "a minimum", "energy_eV": 0.0, "lengths_Å": {"Ni65–Br67": 4.59, "Al58–Br67": 2.52, "Ni50–Br67": 2.55, "Ni52–Br67": 2.55}}, {"state": "the saddle", "is": "a saddle", "energy_eV": 0.23, "lengths_Å": {"Ni65–Br67": 2.8, "Al58–Br67": 2.62, "Ni50–Br67": 2.77, "Ni52–Br67": 4.05}, "angles_deg": {"Al58–Br67–Ni65": 86, "Ni50–Br67–Ni65": 103, "Ni52–Br67–Ni65": 122}, "imaginary_wavenumber_per_cm": 60, "bonded_neighbours_Å": {"Ni50": "Al48 2.41, Al42 2.42, Al63 2.47, Al61 2.50, Al64 2.51, Al58 2.51, Br67 2.77, Ni35 2.78", "Ni52": "Al44 2.35, Al42 2.38, Al60 2.47, Al63 2.49, Al57 2.50, Al58 2.51, Ni36 2.74", "Al58": "Ni51 2.43, Ni53 2.46, Ni52 2.51, Ni50 2.51, Ni37 2.56, Ni35 2.57, Br67 2.62, Al60 2.79, Al42 2.93, Al43 2.97, Al64 3.01", "Ni65": "Ni51 2.31, Ni49 2.35, Br66 2.32, Br67 2.80, Al64 2.37, Al57 2.46", "Br67": "Al58 2.62, Al64 2.75, Ni50 2.77, Ni65 2.80"}, "bader_charges_e": {"Ni50": -1.54, "Ni52": -1.85, "Al58": 1.76, "Ni65": -0.45, "Br67": -0.65}, "work_function_eV": 5.08, "dipole_e_Å": -0.03, "other_bonds_since_the_reactants": "Al64–Br67 formed"}, {"state": "the path's end", "is": "a minimum", "energy_eV": 0.1, "lengths_Å": {"Ni65–Br67": 2.4, "Al58–Br67": 2.56, "Ni50–Br67": 3.75, "Ni52–Br67": 4.39}, "bonded_neighbours_Å": {"Ni50": "Al48 2.36, Al42 2.36, Al63 2.46, Al61 2.48, Al58 2.50, Al64 2.51, Ni35 2.73, Ni34 2.78", "Ni52": "Al42 2.37, Al44 2.38, Al63 2.48, Al58 2.48, Al60 2.49, Al57 2.53, Ni36 2.75", "Al58": "Ni51 2.47, Ni52 2.48, Ni50 2.50, Ni53 2.53, Ni35 2.64, Ni37 2.68, Br67 2.56, Al60 2.84, Al64 2.93, Al42 3.03, Al43 3.10", "Ni65": "Ni51 2.29, Ni49 2.43, Al64 2.37, Al57 2.56, Br66 2.40, Br67 2.40", "Br67": "Ni65 2.40, Al58 2.56"}, "bader_charges_e": {"Ni50": -1.83, "Ni52": -1.79, "Al58": 1.75, "Ni65": -0.32, "Br67": -0.61}, "work_function_eV": 5.21, "dipole_e_Å": -0.09}, {"state": "the surface after the step", "is": "a minimum", "bonded_neighbours_Å": {"Ni50": "Al42 2.38, Al48 2.38, Al63 2.48, Al58 2.48, Al61 2.48, Al64 2.48", "Ni52": "Al44 2.38, Al42 2.38, Al63 2.48, Al58 2.48, Al60 2.48, Al57 2.48", "Al58": "Ni51 2.48, Ni50 2.48, Ni52 2.48, Ni53 2.48, Ni35 2.56, Ni37 2.56, Al60 2.86, Al64 2.86, Al42 2.91, Al43 2.91"}, "bader_charges_e": {"Ni50": -1.81, "Ni52": -1.81, "Al58": 1.51}, "work_function_eV": 4.87, "dipole_e_Å": 0.08}, {"state": "the leaving gas", "is": "a molecule of NiBr₂", "lengths_Å": {"Ni65–Br67": 2.18}, "bonded_neighbours_Å": {"Ni65": "Br67 2.18, Br66 2.18", "Br67": "Ni65 2.18"}, "bader_charges_e": {"Ni65": 0.85, "Br67": -0.43}, "moments_muB": {"molecule": 2.0, "Ni65": 1.53, "Br66": 0.24, "Br67": 0.24}, "homo_lumo_gap_eV": {"r²SCAN+rVV10": 1.97}}]}, "structures": {"about": "Positions in Å of the reacting groups and the atoms that hold them, with the vacuum along +z. The minima and saddles are r²SCAN+rVV10's. The slab is periodic in its plane, so two bonded atoms may be printed a cell apart.", "the path's start": "Ni49 2.66 4.04 11.95; Ni50 5.70 0.00 11.97; Ni51 5.90 4.08 11.93; Ni52 8.58 -0.03 11.95; Al57 4.30 6.05 12.28; Al58 7.18 2.11 12.11; Al64 4.25 2.07 12.15; Ni65 4.29 4.00 13.60; Br66 4.32 5.89 14.89; Br67 7.15 0.45 14.01", "the saddle": "Ni49 2.65 4.06 11.97; Ni50 5.71 0.05 12.01; Ni51 5.92 4.09 11.88; Ni52 8.62 -0.02 11.92; Al57 4.28 6.03 12.34; Al58 7.22 2.05 12.17; Al64 4.21 2.06 12.09; Ni65 4.36 3.90 13.57; Br66 4.59 5.80 14.88; Br67 5.77 1.60 14.31", "the path's end": "Ni49 2.71 4.05 11.97; Ni50 5.71 0.00 11.91; Ni51 5.89 4.08 11.88; Ni52 8.56 -0.02 11.93; Al57 4.27 6.01 12.32; Al58 7.16 1.99 12.30; Al64 4.23 2.01 12.13; Ni65 4.45 3.82 13.64; Br66 4.31 5.91 14.81; Br67 6.23 2.53 14.62"}, "run_times": ["search for an adatom's site with the learned potential PET-MAD and D3(BJ), 2 runs (67 atoms): 486 to 513 s each on 16 vCPUs (AMD EPYC).", "r²SCAN+rVV10 relaxation, with the learned potential PET-MAD choosing the steps, 8 runs (64 to 67 atoms): 66 to 504 s each on 16 vCPUs (AMD EPYC, AMD EPYC 9755, Intel Xeon, Intel Xeon 6975P-C).", "r²SCAN+rVV10 single point, with a search for lower electronic states, 11 runs (64 to 67 atoms): 352 to 1,446 s each on 16 vCPUs (AMD EPYC, AMD EPYC 9R45, Intel Xeon).", "r²SCAN+rVV10 relaxations of a molecule in the DFT code, from several shapes and spins (3 atoms): 2,281 s on 8 vCPUs (AMD EPYC 9755).", "search for the step's paths with the learned potential PET-MAD and D3(BJ) (67 atoms): 1,262 s on 16 vCPUs (AMD EPYC).", "starts for a second search with the learned potential PET-MAD and D3(BJ) (67 atoms): 331 s on 8 vCPUs (AMD EPYC).", "searches for saddles and their ends with a learned potential, and not DFT, 6 runs (67 atoms): 14 to 49 s each on one shared H100.", "single points on a second search's paths with the learned potential PET-MAD and D3(BJ) (67 atoms): 48 s on 4 vCPUs (AMD EPYC).", "r²SCAN+rVV10 search for saddles and their ends in the DFT code, with the learned potential PET-MAD choosing the steps (67 atoms): 1,372 s on 16 vCPUs (Intel Xeon).", "r²SCAN+rVV10 relaxation of a molecule in the DFT code, with the learned potential PET-MAD choosing the steps, 2 runs (3 atoms): 138 to 258 s each on 8 vCPUs (Intel Xeon).", "r²SCAN+rVV10 single point of a molecule in the DFT code, with a search for lower electronic states, 2 runs (3 atoms): 91 to 226 s each on 8 vCPUs (AMD EPYC, Intel Xeon).", "rev-vdW-DF2 single point of a molecule in the DFT code, with a search for lower electronic states (3 atoms): 72 s on 8 vCPUs (Intel Xeon).", "RPBE single point of a molecule in the DFT code, with a search for lower electronic states (3 atoms): 36 s on 8 vCPUs (Intel Xeon).", "rev-vdW-DF2 single point, with a search for lower electronic states, 2 runs (67 atoms): 157 to 189 s each on 16 vCPUs (AMD EPYC, Intel Xeon).", "RPBE single point, with a search for lower electronic states, 2 runs (67 atoms): 163 to 309 s each on 16 vCPUs (Intel Xeon).", "rev-vdW-DF2 single points on 3 structures in the DFT code, with a search for lower electronic states (67 atoms): 417 s on 16 vCPUs (AMD EPYC).", "RPBE single points on 3 structures in the DFT code, with a search for lower electronic states (67 atoms): 648 s on 16 vCPUs (Intel Xeon).", "r²SCAN+rVV10 force constants by finite differences in the DFT code, 4 runs (64 to 67 atoms): 724 to 1,292 s each on 16 vCPUs (AMD EPYC, Intel Xeon, Intel Xeon 6975P-C).", "r²SCAN+rVV10 force constants by finite differences in the DFT code (3 atoms): 271 s on 8 vCPUs (Intel Xeon).", "relaxations with a learned potential, and not DFT (67 atoms): 1 s on one shared H100.", "r²SCAN+rVV10 rough relaxation of a proposed saddle across its mode in the DFT code, with the learned potential PET-MAD choosing the steps, 2 runs (67 atoms): 46 s each on 16 vCPUs (AMD EPYC)."]}